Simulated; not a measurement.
{"material": "amorphous SiO₂/largely crystalline HfO₂ with an oxide layer of 75% Ba and 25% Tb", "family": "dipole layers between amorphous silica and largely crystalline hafnia", "design": {"dopant": "Tb", "codopant": "Ba", "share": 75}, "added_cations_1e14_per_cm2": {"Ba": 5.44, "Tb": 1.81}, "method": "Learned potentials made this structure. NEP89 quenched the two films, and PET-MAD relaxed them, and then, with every mass set to 25 u, melted the middle of the stack at 5000 K, held it at 3200 K for 4.5 ps, cooled it to 1400 K in 9 ps and then to 100 K, and relaxed it. r²SCAN in our DFT code at 500 eV (PAW, Γ point, dipole correction) then relaxed it for up to 12 steps, towards 0.12 eV/Å. Atoms tagged 0 stayed where the potentials put them, and those tagged 2 moved as one body. The undoped stacks' and crystalline oxides' values were calculated beforehand in our DFT code, with the same PAW files. A threshold shift is the vacuum step of a blank, which is the same stack with a layer of HfO₂, less this stack's. The learned potential is poor for open 4f shells, so it melted Y in place of Tb, and only the DFT relaxation tells the two apart. There Tb is trivalent, with its 4f electrons held in the core, so their levels are left out of the gap.", "check_against_measurements": "This method missed its check: for six elements, differences between mean shifts were 0.32 V off, where 0.25 was allowed and predicting no change gives 0.44. That supports a large change's direction, and not its size. The other quantities are unchecked. No measured shift was compared for Ba. No measured shift was compared for Tb.", "limits": "There is no silicon channel, gate metal or fixed charge, and the layer was put at the interface by hand. The potentials have no explicit long-range electrostatics. PET-MAD's energies favour large dipoles more than r²SCAN's do, so it probably exaggerates differences between layers. The slab's free faces can set its gap. The melt's height is fixed by an assumed volume for each oxide, which the added thickness mostly repeats.", "note": "This is one small glass. Its step scatters from glass to glass by 0.6 to 1.2 V, depending on the layer, so only the mean of many is a prediction. A state's shares are as our DFT code divides it among the atoms, and another division would give other shares.", "caution": "Some of these results are doubtful; see the notes after them.", "zero_of_the_shifts": "The blank only adds HfO₂ to HfO₂, which should shift nothing, yet its vacuum step lies 0.26 ± 0.05 V from that of the stack with no layer, for an unknown cause. So the zero of these shifts is unsure by about that much, and those from the blank were mostly more negative than the measured ones.", "threshold_shift_of_all_cells_V": {"mean": -1.059, "standard_error": 0.084, "cells": 127, "mean_from_the_stack_with_no_layer": -0.798}, "r2SCAN": {"vacuum_step_hafnia_less_silica_eV": -0.787, "slab_gap_eV": 4.114, "highest_filled_state_shares": {"O": 0.95, "Si": 0.0, "Hf": 0.05, "Ba": 0.0, "Tb": 0.0}, "lowest_empty_state_shares": {"O": 0.55, "Si": 0.04, "Hf": 0.01, "Ba": 0.38, "Tb": 0.01}, "threshold_shift_V": -0.551, "largest_force_left_eV_per_angstrom": 0.436, "dopants": {"Ba": {"effective_coordination_number": 5.0, "oxygen_bond_angstrom": 2.699, "share_of_its_oxygens_on_Si": 0.69, "share_of_its_oxygens_on_Hf": 0.42}, "Tb": {"effective_coordination_number": 5.03, "oxygen_bond_angstrom": 2.264, "share_of_its_oxygens_on_Si": 0.83, "share_of_its_oxygens_on_Hf": 0.25}}, "Si_O_Si_bridges": 40, "oxygens_on_one_Si": 16, "O_O_bonds": 0}, "structure_from_the_learned_potentials": {"cell_angstrom": [10.5, 10.5, 30.0], "elements": "O Si O O O O Si O O O Si O O O Si O O Si O Si O Si O O O Si O Si Si O Si Si O O O O Si O O O O O Si O O O O O Si Si Si Si O O O O O O O O Si O O Si Si Si O O Si O Si O Hf O O O Hf Hf Hf O O O Hf Hf O O O Hf Hf O O Hf O O O O Hf O O Hf Hf Hf O O O O O O Hf O Hf O O O O O Hf O Hf Hf O Hf O Hf O O O O O O Hf O Hf O O O O O Hf Hf O O O O Ba O O O O Ba Tb O O Tb Ba Ba Ba O O Ba O", "tags": "10101111011001011011101010001011110111000010000100101010010000010110110022222221112212211212111112211222112221112121212121212121221122121211121111111111111111111", "positions_angstrom": [[7.019, 6.116, 14.777], [9.276, 6.598, 8.92], [2.97, 9.659, 11.475], [2.996, 5.014, 5.203], [6.122, 2.417, 10.909], [5.934, 4.157, 13.323], [9.32, 3.466, 13.655], [0.219, 10.472, 12.163], [1.563, 6.036, 6.934], [9.011, 6.383, 10.465], [1.618, 9.529, 12.432], [9.256, 2.443, 7.488], [2.486, 1.594, 8.927], [9.596, 2.44, 12.422], [8.118, 1.306, 7.376], [8.291, 0.572, 11.098], [5.472, 5.377, 10.061], [5.619, 5.34, 8.474], [5.708, 10.356, 10.593], [4.295, 9.494, 10.498], [4.493, 0.658, 15.036], [3.418, 9.474, 7.457], [3.701, 1.575, 12.727], [8.483, 7.932, 8.402], [4.875, 7.972, 10.7], [4.455, 5.193, 5.906], [5.246, 6.572, 5.544], [1.819, 4.564, 6.27], [0.862, 4.216, 17.313], [4.248, 5.209, 7.564], [3.21, 0.914, 14.048], [1.441, 2.535, 9.754], [0.386, 3.984, 14.005], [0.195, 1.575, 10.208], [0.328, 7.123, 8.866], [6.512, 6.5, 12.207], [9.808, 1.165, 11.477], [2.24, 3.372, 10.851], [0.644, 3.569, 8.775], [4.739, 2.2, 7.62], [10.146, 8.079, 6.492], [4.772, 8.794, 6.881], [5.131, 6.473, 11.273], [6.522, 4.073, 7.955], [7.016, 1.912, 6.342], [3.622, 9.763, 9.06], [6.17, 6.789, 8.002], [1.988, 4.204, 16.133], [5.922, 2.996, 6.864], [5.887, 7.631, 6.628], [6.799, 1.116, 10.347], [8.675, 8.676, 6.976], [2.239, 10.074, 13.891], [8.685, 10.321, 7.025], [2.053, 1.922, 14.851], [0.257, 4.085, 6.167], [2.465, 3.141, 6.792], [8.649, 2.789, 14.91], [2.119, 8.528, 7.31], [7.323, 1.287, 8.791], [10.026, 3.853, 7.621], [3.101, 0.407, 6.724], [5.366, 3.873, 5.604], [6.997, 5.351, 13.364], [0.922, 7.451, 7.373], [4.561, 0.462, 16.691], [3.023, 10.453, 16.909], [9.201, 5.213, 8.021], [1.846, 3.567, 14.589], [8.548, 4.799, 13.067], [3.167, 1.871, 7.472], [7.318, 8.254, 6.138], [9.695, 2.427, 23.267], [8.34, 9.431, 24.728], [3.089, 5.926, 24.738], [8.34, 5.926, 24.729], [9.708, 5.926, 23.261], [7.038, 4.174, 24.367], [9.707, 9.428, 23.259], [9.395, 5.979, 21.116], [5.437, 9.674, 17.212], [4.083, 7.748, 19.178], [1.793, 7.676, 24.368], [7.045, 7.677, 24.359], [1.611, 5.887, 20.812], [8.281, 0.691, 22.778], [5.89, 2.429, 24.796], [0.127, 2.42, 19.558], [7.979, 7.684, 20.666], [3.031, 4.169, 22.787], [6.656, 4.052, 18.905], [1.785, 0.679, 24.375], [9.311, 7.639, 19.098], [4.15, 9.414, 21.135], [1.334, 0.756, 19.006], [5.22, 6.18, 17.283], [5.45, 9.467, 19.428], [0.637, 2.427, 24.797], [5.56, 4.174, 22.983], [5.36, 2.398, 19.424], [2.835, 4.215, 20.666], [4.455, 5.927, 23.265], [0.312, 4.174, 22.984], [5.9, 5.932, 24.787], [9.415, 4.138, 19.285], [9.396, 2.383, 21.171], [3.044, 7.679, 22.783], [5.559, 0.681, 22.983], [4.443, 2.428, 23.274], [1.645, 2.486, 20.874], [2.738, 0.661, 20.679], [4.145, 5.923, 21.069], [5.901, 9.425, 24.789], [0.152, 2.727, 17.307], [5.57, 7.678, 22.971], [6.878, 5.897, 20.748], [7.038, 0.68, 24.366], [5.128, 1.928, 17.215], [4.455, 9.428, 23.267], [0.13, 9.395, 19.258], [3.081, 2.43, 24.756], [2.747, 7.69, 20.675], [8.282, 4.168, 22.779], [7.944, 4.173, 20.66], [0.648, 5.93, 24.792], [1.62, 9.442, 20.773], [3.089, 9.43, 24.739], [4.158, 2.462, 21.122], [0.311, 0.681, 22.984], [3.03, 0.69, 22.788], [5.386, 5.9, 19.234], [9.4, 9.439, 21.02], [1.787, 4.174, 24.374], [8.332, 2.429, 24.747], [1.37, 7.661, 19.021], [0.322, 7.678, 22.974], [6.855, 2.448, 20.896], [8.295, 7.679, 22.774], [8.0, 0.678, 20.683], [0.094, 6.009, 19.422], [4.131, 0.657, 19.281], [0.647, 9.424, 24.79], [4.141, 4.15, 19.14], [6.867, 9.438, 20.927], [8.641, 8.314, 11.83], [6.629, 7.742, 19.073], [3.851, 5.806, 11.907], [0.039, 9.529, 17.236], [0.033, 5.59, 17.313], [4.957, 4.232, 15.691], [4.372, 3.432, 11.874], [3.06, 4.136, 13.785], [9.324, 0.827, 19.116], [1.11, 0.738, 16.725], [1.25, 5.687, 11.589], [7.947, 2.188, 17.13], [3.09, 7.807, 16.878], [0.962, 8.083, 12.451], [6.651, 0.706, 19.124], [7.697, 7.394, 16.759], [1.464, 4.188, 18.867]]}, "structure_after_r2SCAN": {"cell_angstrom": [10.5, 10.5, 30.0], "elements": "O Si O O O O Si O O O Si O O O Si O O Si O Si O Si O O O Si O Si Si O Si Si O O O O Si O O O O O Si O O O O O Si Si Si Si O O O O O O O O Si O O Si Si Si O O Si O Si O Hf O O O Hf Hf Hf O O O Hf Hf O O O Hf Hf O O Hf O O O O Hf O O Hf Hf Hf O O O O O O Hf O Hf O O O O O Hf O Hf Hf O Hf O Hf O O O O O O Hf O Hf O O O O O Hf Hf O O O O Ba O O O O Ba Tb O O Tb Ba Ba Ba O O Ba O", "tags": "10101111011001011011101010001011110111000010000100101010010000010110110022222221112212211212111112211222112221112121212121212121221122121211121111111111111111111", "positions_angstrom": [[6.626, 6.022, 14.982], [9.276, 6.598, 8.92], [2.895, 9.542, 11.466], [2.996, 5.014, 5.203], [6.061, 2.364, 10.946], [5.466, 4.079, 13.587], [9.079, 3.226, 13.656], [0.106, 10.388, 12.029], [1.563, 6.036, 6.934], [8.989, 6.364, 10.46], [1.5, 9.472, 12.378], [9.256, 2.443, 7.488], [2.486, 1.594, 8.927], [9.452, 2.391, 12.305], [8.118, 1.306, 7.376], [8.21, 0.49, 11.046], [5.492, 5.376, 10.058], [5.619, 5.34, 8.474], [5.655, 10.32, 10.59], [4.248, 9.439, 10.51], [3.933, 0.984, 15.083], [3.418, 9.474, 7.457], [3.36, 1.567, 12.628], [8.483, 7.932, 8.402], [4.876, 7.935, 10.756], [4.455, 5.193, 5.906], [5.246, 6.572, 5.544], [1.819, 4.564, 6.27], [0.18, 4.593, 17.222], [4.248, 5.209, 7.564], [2.746, 1.056, 13.976], [1.394, 2.497, 9.74], [-0.046, 4.13, 13.887], [0.128, 1.534, 10.129], [0.328, 7.123, 8.866], [6.321, 6.338, 12.36], [9.72, 1.108, 11.381], [2.136, 3.333, 10.865], [0.644, 3.569, 8.775], [4.739, 2.2, 7.62], [10.146, 8.079, 6.492], [4.772, 8.794, 6.881], [5.049, 6.404, 11.288], [6.522, 4.073, 7.955], [7.016, 1.912, 6.342], [3.622, 9.763, 9.06], [6.17, 6.789, 8.002], [1.339, 4.209, 16.112], [5.922, 2.996, 6.864], [5.887, 7.631, 6.628], [6.74, 1.08, 10.33], [8.675, 8.676, 6.976], [1.982, 10.092, 13.838], [8.685, 10.321, 7.025], [1.495, 2.059, 14.565], [0.257, 4.085, 6.167], [2.465, 3.141, 6.792], [8.821, 2.24, 14.888], [2.119, 8.528, 7.31], [7.323, 1.287, 8.791], [10.026, 3.853, 7.621], [3.101, 0.407, 6.724], [5.366, 3.873, 5.604], [6.612, 5.203, 13.599], [0.922, 7.451, 7.373], [3.683, 0.924, 16.714], [2.114, 11.01, 16.779], [9.201, 5.213, 8.021], [1.381, 3.711, 14.515], [8.036, 4.427, 13.311], [3.167, 1.871, 7.472], [7.318, 8.254, 6.138], [8.709, 2.97, 23.144], [7.354, 9.973, 24.604], [2.104, 6.469, 24.614], [7.354, 6.469, 24.606], [8.722, 6.468, 23.137], [6.053, 4.717, 24.243], [8.722, 9.971, 23.135], [8.457, 6.552, 20.975], [4.531, 10.126, 17.228], [3.137, 8.264, 19.075], [0.807, 8.219, 24.244], [6.059, 8.22, 24.235], [0.667, 6.396, 20.604], [7.296, 1.233, 22.654], [4.904, 2.972, 24.672], [-0.773, 2.946, 19.444], [7.07, 8.212, 20.536], [2.046, 4.712, 22.663], [5.816, 4.516, 18.732], [0.8, 1.221, 24.251], [8.371, 8.155, 18.911], [3.173, 9.941, 21.024], [0.408, 1.292, 18.863], [4.32, 6.782, 17.163], [4.51, 9.988, 19.381], [-0.348, 2.97, 24.673], [4.575, 4.717, 22.859], [4.479, 2.934, 19.316], [1.924, 4.712, 20.537], [3.47, 6.47, 23.141], [-0.674, 4.717, 22.861], [4.914, 6.475, 24.664], [8.586, 4.736, 19.158], [8.44, 2.934, 21.024], [2.058, 8.222, 22.66], [4.574, 1.224, 22.859], [3.458, 2.971, 23.15], [0.689, 2.991, 20.821], [1.786, 1.204, 20.547], [3.183, 6.468, 20.957], [4.915, 9.968, 24.665], [-0.797, 3.279, 17.241], [4.585, 8.221, 22.847], [5.937, 6.405, 20.604], [6.053, 1.222, 24.242], [4.274, 2.404, 17.162], [3.469, 9.971, 23.143], [-0.797, 9.97, 19.114], [2.096, 2.972, 24.632], [1.779, 8.231, 20.556], [7.297, 4.711, 22.655], [7.04, 4.702, 20.49], [-0.337, 6.473, 24.668], [0.658, 9.994, 20.655], [2.103, 9.973, 24.615], [3.21, 3.0, 20.985], [-0.674, 1.224, 22.86], [2.045, 1.233, 22.664], [4.432, 6.492, 19.156], [8.455, 9.968, 20.866], [0.801, 4.717, 24.25], [7.346, 2.972, 24.623], [0.435, 8.25, 18.896], [-0.664, 8.22, 22.851], [5.918, 2.987, 20.794], [7.309, 8.222, 22.65], [7.071, 1.211, 20.56], [-0.828, 6.57, 19.24], [3.218, 1.182, 19.17], [-0.338, 9.967, 24.666], [3.292, 4.71, 19.027], [5.93, 9.971, 20.85], [8.551, 8.274, 11.836], [5.695, 8.28, 18.994], [3.716, 5.725, 11.786], [-0.861, 10.072, 17.08], [-0.387, 6.086, 17.154], [4.235, 4.694, 15.834], [4.233, 3.359, 11.87], [2.593, 4.372, 13.784], [8.39, 1.366, 18.967], [0.12, 1.317, 16.458], [1.139, 5.605, 11.607], [7.106, 2.456, 16.888], [1.986, 8.363, 16.752], [0.841, 8.028, 12.463], [5.752, 1.222, 19.012], [6.513, 8.046, 16.612], [0.699, 4.494, 18.776]]}, "notes_on_the_results": {"known_limit": "Where our DFT code holds a lanthanide's 4f shell in the core, it uses pslibrary's PAW files with an added f projector. That projector was set by agreement with VASP, so a repeat in VASP isn't wholly independent. "}, "run_times": ["melt and quench of 2 cells with the learned potential PET-MAD, 64 runs (161 atoms): 2,252 to 5,806 s each on 4 vCPUs (AMD EPYC, Intel Xeon).", "r²SCAN relaxation in our DFT code, 127 runs (161 atoms): 147 to 1,047 s each on 16 vCPUs (AMD EPYC, Intel Xeon).", "HSE06 single point in our DFT code, 4 runs (161 atoms): 501 to 868 s each on 16 vCPUs (AMD EPYC, Intel Xeon)."]}